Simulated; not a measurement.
{"formula": "Sc12Ni6Ag", "space_group": "Im-3", "property": "relaxed structure and formation energy", "method": {"name": "r²SCAN", "program": "dft", "known_error": "On alloys and other crystals with few anions or none in our tests, it missed measured formation enthalpies by 0.05 eV per atom and volumes by 1.5% on average. Its competing phases and elements may have used any of our builds. Put on one zero, their energies agreed within 0.13 meV per atom in nine of ten, but about one magnetic run in fifty ended in another state."}, "notes": ["A learned potential took the relaxation's first steps, and DFT finished it. No distortion of lower symmetry was looked for, except any that an order of spins or orbitals brings, so the crystal may be unstable against one.", "The hull is built from a list of measured and predicted phases of these elements, in the same method. Most of those were relaxed by a learned potential and then loosely by DFT, which in a few left the potential's cell as it was.", "In our tests the cohesive energies of 22 transition metals missed by 0.4 eV per atom on average, and a compound carries its elements' errors in proportion.", "The states at the Fermi level are averaged over about 0.1 eV.", "The formation energy is relative to hcp Sc (ferromagnetic in r²SCAN, unlike the real metal; the moments lower that metal by about 40 meV per Sc atom), ferromagnetic fcc Ni and fcc Ag.", "Our list of phases has no other structure of this formula, so none was compared."], "caution": "Some of these results are doubtful; see the notes after them.", "structure": {"cell": {"a": 8.982}, "sites": [["Sc", "24g", 0, 0.1866, 0.2979], ["Ni", "12e", 0.1312, 0, 0.5], ["Ag", "2a", 0, 0, 0]], "relaxed_in": "r²SCAN", "before_relaxation": {"source": "a calculated one from the Alexandria database", "space_group": "Im-3", "cell": {"a": 9.016}, "sites": [["Sc", "24g", 0, 0.1862, 0.2964], ["Ni", "12e", 0.1321, 0, 0.5], ["Ag", "2a", 0, 0, 0]]}}, "values": {"formation_energy_eV_per_atom": -0.31, "energy_above_hull_meV_per_atom": 41, "cohesive_energy_eV_per_atom": 4.47, "band_gap_eV": 0.0, "states_at_fermi_level_per_eV_per_atom": 0.98, "unenhanced_sommerfeld_coefficient_mJ_per_K2_per_mol_of_atoms": 2.31, "density_g_per_cm3": 4.58, "volume_Å3_per_atom": 19.07, "magnetic_order": "ferromagnetic", "kind_of_order_is_decided_in_this_method": false, "net_moment_μB_per_formula_unit": 3.36, "dimensions_of_bonding": 3, "is_polar": false, "nearest_neighbours_Å": {"Ni–Ni": 2.36, "Sc–Ni": 2.44, "Sc–Ag": 3.16}, "neighbours": {"Sc": "4 Ni (1 at 2.44, 2 at 2.74 and 1 at 3.19 Å), 1 Ag at 3.16 Å and 9 Sc (4 at 3.31 and 5 at 3.35 Å)", "Ni": "1 Ni at 2.36 Å and 8 Sc (2 at 2.44, 4 at 2.74 and 2 at 3.19 Å)", "Ag": "12 Sc at 3.16 Å [icosahedron]"}, "lowest_mixture_of_other_formulas": [{"formula": "Sc2Ni", "space_group": "Pnma", "share_of_atoms": 0.474, "formation_energy_eV_per_atom": -0.337, "structure_is_by_analogy": true}, {"formula": "Sc4NiAg", "space_group": "F-43m", "share_of_atoms": 0.316, "formation_energy_eV_per_atom": -0.297, "structure_is_from": "Alexandria"}, {"formula": "ScNi", "space_group": "Pm-3m", "share_of_atoms": 0.21, "formation_energy_eV_per_atom": -0.466, "structure_is_from": "the Materials Project"}], "energy_above_that_mixture_meV_per_atom": 41}, "notes_on_the_results": {"notes": ["The magnetic order is undecided, since a rougher run with opposed spins, which are slight within the atomic spheres, ended near or below parallel spins and wasn't followed up. DFT often gives a metal weak moments that the real one lacks, so this one's may not be real."]}, "run_times": {"relaxation_and_ground_state": ["The learned potential PET-OMat, first guess at the structure, which DFT may not use (19 atoms): 8 s on 4 vCPUs (Intel Xeon).", "r²SCAN single point, 6 runs (19 atoms): from 17 s (5×5×5 k-mesh, light settings) to 40 s (108 k-points, spin-polarised, light settings) on 4 vCPUs (Intel Xeon), summing to 2.9 min.", "r²SCAN single point, 6 runs (spin-polarised): from 17 s (38 atoms, 54 k-points, light settings) to 3.1 min (19 atoms, 5×5×5 k-mesh, light settings) on 16 vCPUs (Intel Xeon), summing to 5.5 min.", "r²SCAN relaxation (19 atoms, 5×5×5 k-mesh, spin-polarised, 5 steps): 21 s on 16 vCPUs (Intel Xeon).", "r²SCAN single point with band energies (19 atoms, 256 k-points, bands at 59 k-points, spin-polarised): 36 s on 16 vCPUs (Intel Xeon).", "Together these used 1.9 vCPU-hours."]}}